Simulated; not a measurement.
{"formula": "Tl4Sc3US8", "space_group": "R-3m", "property": "magnetic ground state among collinear orders", "method": {"name": "r²SCAN", "program": "dft", "known_error": "On compounds of Ce, Yb and the actinides in our tests, it told rightly whether a magnet has a net moment or is an antiferromagnet in 29 of 41, and gave moments to 30 of 43 that have no magnetic order. Its competing phases and elements may have used any of our builds. Put on one zero, their energies agreed within 0.13 meV per atom in nine of ten, but about one magnetic run in fifty ended in another state."}, "notes": ["The moments are spins alone, and a site's is that within a sphere whose radius is about 0.4 of its atom's shortest bond.", "The values with spin–orbit coupling rest on a further run, with no atom moved and the spins started along c. All the others leave it out. A small change in an actinide's spin doesn't show that the coupling matters little.", "A partly filled 5f shell has several states in r²SCAN, and a calculation can end in one that is up to 0.1 eV per atom above the lowest, with another gap and another ranking of the magnetic orders.", "The moments on uranium are the spins alone, without the orbital moment, which opposes the spin and is usually as large or larger. The real moments on uranium, and their order, may be quite different, or they may vanish.", "r²SCAN puts the filled 5f levels of uranium too high and the empty ones too low, which can close a gap.", "r²SCAN can give a metal moments that are too large, or that the real one lacks, and can choose the wrong order."], "caution": "Some of these results are doubtful; see the notes after them.", "values": {"magnetic_order": "antiferromagnetic", "kind_of_order_is_decided_in_this_method": false, "net_moment_μB_per_formula_unit": 0.0, "site_moments_μB": {"Sc": [0.05, -0.05], "U": [2.31, -2.31]}, "with_spin_orbit": {"sizes_of_spin_moments_μB": {"U": 2.15}}, "without_it_on_the_same_k_points": {"sizes_of_spin_moments_μB": {"U": 2.31}}, "list_of_orders": [{"order": "the ground state's order (spins opposed in none of the U–U pairs at 7.74 Å and all at 8.75 Å)", "energy_meV_per_magnetic_atom": -2.6}, {"order": "parallel spins", "energy_meV_per_magnetic_atom": 0}, {"order": "spins opposed in 2/3 of the U–U pairs at 7.74 Å and 2/3 at 8.75 Å", "energy_meV_per_magnetic_atom": 2.3}, {"order": "spins opposed in 2/3 of the U–U pairs at 7.74 Å and 1/3 at 8.75 Å", "energy_meV_per_magnetic_atom": 2.7}]}, "structure": {"cell": {"a": 7.74, "c": 22.554}, "sites": [["Tl", "3a", 0, 0, 0], ["Tl", "9e", 0.5, 0, 0], ["Sc", "9d", 0.5, 0, 0.5], ["U", "3b", 0, 0, 0.5], ["S", "6c", 0, 0, 0.2287], ["S", "18h", 0.1592, 0.8408, 0.1026]], "relaxed_in": "r²SCAN", "starting_structure": "a calculated one from the Alexandria database"}, "ground_state": {"method": "r²SCAN", "program": "dft", "energy_above_hull_meV_per_atom": 26}, "notes_on_the_results": {"notes": ["By their coarse meshes of k-points, the list's energies can be several meV off.", "The magnetic order is undecided, since the lowest states are too close to rank with confidence. One of them has a net moment of 2.9 μB per formula unit, and the values are for another. Spins are parallel out to 7.74 Å, and opposed in all of the U–U pairs at 8.75 Å and in all at 11.68 Å. The spins form alternating (001) layers, 7.5 Å apart. With its spins parallel, the net moment is 2.95 μB per formula unit, which counts the spin outside the spheres too.", "This is the lowest state found from five collinear starts. The list's distances and energies, per U, are from rougher runs with fewer k-points, on the structure relaxed from parallel spins. With the full k-points, and relaxed only where that promised a gain, this state lies 1.5 meV per U below parallel spins. Relaxing this order promised next to no gain, so its structure is the one to which the parallel start relaxed. The list leaves out the state without moments, which lies at +1493.", "The ground state's bands, in r²SCAN, touch or overlap only slightly, and that functional can close a real gap.", "Spin–orbit coupling takes the ground state's density of states at the Fermi level from 0.09 to 0.26 per eV per atom."]}}